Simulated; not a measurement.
{"material": "Fm-3m NdTe(100) on Pnma Np(001)", "family": "joints between two conductors", "design": {"substrate": "Np", "film": "NdTe", "fit": 1}, "method": "One abrupt interface between two stoichiometric slabs in vacuum, at 0 K, with the film strained to the substrate. Indices are on the axes of each space group's standard setting. Each crystal was relaxed beforehand in r²SCAN+rVV10 in VASP. The learned potential PET-MAD ranked its faces and endings, and with D3 chose the arrangement, and but for magnetic metals and some other magnets set the film's thinning and inner displacements and each slab's far face, which DFT holds as they are. r²SCAN+rVV10 in our DFT code (PAW, 480 eV, dipole correction) relaxed up to 6 Å on each side of the interface, and the same atoms of each slab alone, for up to three pairs of endings. The values are those of the pair with the highest work of separation less the cost of its two cuts, which is the potential's less what the bare slabs gain in DFT.", "check_against_measurements": {"summary": "The works were compared with published values for 30 pairs. The 6 pairs of solid elements, whose values rest on estimated surface energies, were 0.27 J/m² off (root mean square), but the 24 of a metal on a carbide, nitride or boride, mostly measured as liquid drops and then raised by 28% (the median by which the solid metals' calculated surface energies exceed their liquids' measured surface tensions), were 1.3 J/m² too high on average, and their differences hardly beat predicting none (1.15 against 1.26 J/m²). The work functions of 41 faces, nearly all of elements, were 0.31 eV off, and 0.11 eV too low on average. Works between other compounds, and the distance, are unchecked. About a fifth of the library was added after this comparison: most of its magnets, ordered alloys and semimetals, every crystal of over 24 atoms, and those with Pr, Nd or a noble gas.", "properties": {"work of separation": {"bar": "missed, with an error in a change of 1.18 J/m², against a bar of 0.45 and 1.44 for predicting no change", "least_change_taken_as_resolved": "1.45 J/m²"}, "contact potential": {"bar": "missed, with an error in a change of 0.41 eV, against a bar of 0.30 and 0.82 for predicting no change", "least_change_taken_as_resolved": "0.45 eV"}}}, "warnings": ["Np is taken to have no magnetic order, and so has no spin here, whether or not r²SCAN would give it a moment.", "The 4f electrons of Nd are held in the core, as for a trivalent atom, by pslibrary's PAW files with an added f projector that was set by agreement with VASP.", "Nothing tests how far the two crystals would react in time, or whether this interface could be grown. Other faces, endings or oxygen contents can give very different values."], "caution": "Some of these results are doubtful; see the notes after them.", "substrate": {"formula": "Np", "space_group": "Pnma", "lattice_lengths_A": [6.538, 4.62, 4.747], "face": "(001)", "cells_in_the_ending": 1, "outer_planes_before_relaxing": "Np, Np₂ at 0.5 Å, Np at 1.1 Å, Np at 2.4 Å", "bare_work_function_eV": 3.68}, "film": {"formula": "NdTe", "space_group": "Fm-3m", "lattice_lengths_A": [6.339, 6.339, 6.339], "face": "(100)", "cells_in_the_ending": 1, "outer_planes_before_relaxing": "NdTe, NdTe at 3.2 Å", "on_the_relaxed_bare_face": "each element's outermost atom lies at a depth of 0.0 Å for Te and 0.5 Å for Nd", "note": "The lattice lengths are the unstrained crystal's, and the bare levels the strained film's.", "bare_work_function_eV": 3.08}, "fit": "3 cells of NdTe(100) on 2 of Np(001), with [011] along [010], in 60.4 Å² and 64 atoms; the film is strained by +3.1% and −2.8% in the plane and +0.1% along its normal", "values": {"work_of_separation_J_per_m2": 1.74, "shortest_distance_across_A": 3.07, "contact_potential_eV": -0.6}, "standard_errors": {}, "definitions": {"work_of_separation_J_per_m2": "The energy to part the interface into two relaxed slabs, with the film still strained.", "shortest_distance_across_A": "The shortest distance between an atom of the substrate and one of the film.", "contact_potential_eV": "The film's work function less the substrate's, on the bare faces that join."}, "search": ["the learned potential PET-MAD, with D3's dispersion, relaxed 32 placings, and has a work of separation of 1.90 J/m² for this one", "Np ends, before relaxing and in one cell of its face, in Np, Np₂ at 0.5 Å, Np at 1.1 Å, Np at 2.4 Å", "NdTe ends, before relaxing and in one cell of its face, in NdTe, NdTe at 3.2 Å", "the potential has no spin, and was given La in place of Nd"], "other_endings": [], "bonding": "shortest distance across 3.07 Å (Te–Np, the film's atom first); contacts within 1.17 times their covalent radii and 0.7 Å of both atoms' shortest: Te–Np 11.6 per nm² at 3.07–3.55 Å, Nd–Np 11.6 per nm² at 3.08–3.85 Å", "structure": {"cell_A": [[4.62, 0.0, 0.0], [0.0, 13.077, 0.0], [0.0, 0.0, 34.56]], "symbols": "Np Np Np Np Np Np Np Np Np Np Np Np Np Np Np Np Np Np Np Np Np Np Np Np Np Np Np Np Np Np Np Np Np Np Np Np Np Np Np Np Nd Te Nd Te Nd Te Nd Te Nd Te Nd Te Nd Te Nd Te Nd Te Nd Te Nd Te Nd Te", "substrate_atoms": 40, "positions_from_the_learned_potential_A": [[3.46, 5.35, 6.52], [1.14, 3.02, 6.52], [1.15, 6.27, 6.87], [3.46, 2.11, 7.01], [1.15, 4.31, 8.49], [3.46, 0.12, 8.56], [3.46, 3.37, 9.08], [1.15, 1.08, 9.1], [3.47, 5.36, 10.69], [1.16, 2.97, 10.78], [1.16, 6.24, 11.07], [3.47, 2.1, 11.3], [1.15, 4.3, 12.86], [3.46, 0.13, 12.88], [3.46, 3.38, 13.46], [1.15, 1.04, 13.51], [3.44, 5.37, 14.99], [1.15, 2.93, 15.14], [1.13, 6.21, 15.15], [3.46, 2.12, 15.55], [3.46, 11.89, 6.52], [1.14, 9.56, 6.52], [1.15, 12.81, 6.87], [3.46, 8.64, 7.01], [1.15, 10.84, 8.49], [3.46, 6.65, 8.56], [3.46, 9.91, 9.08], [1.15, 7.61, 9.1], [3.47, 11.89, 10.69], [1.16, 9.51, 10.78], [1.16, 12.78, 11.07], [3.47, 8.62, 11.26], [1.15, 10.88, 12.82], [3.46, 6.65, 12.87], [3.46, 9.95, 13.38], [1.16, 7.66, 13.31], [3.46, 11.89, 14.95], [1.16, 9.5, 15.02], [1.15, 12.8, 15.47], [3.47, 8.66, 15.44], [3.49, 12.88, 27.61], [1.18, 1.98, 28.04], [1.17, 1.97, 24.68], [3.49, 12.87, 24.52], [3.48, 12.88, 21.27], [1.17, 1.95, 21.44], [1.16, 1.96, 18.26], [3.46, 12.83, 17.92], [3.49, 8.52, 27.61], [1.18, 10.7, 28.04], [1.17, 10.69, 24.68], [3.49, 8.51, 24.52], [3.48, 8.52, 21.5], [1.17, 10.7, 21.31], [1.15, 10.54, 17.98], [3.46, 8.44, 18.45], [3.49, 4.16, 27.61], [1.18, 6.34, 28.04], [1.17, 6.33, 24.68], [3.49, 4.16, 24.52], [3.48, 4.1, 21.32], [1.17, 6.3, 21.3], [1.15, 6.32, 17.85], [3.46, 4.14, 18.06]], "relaxed_positions_A": [[3.46, 5.35, 6.52], [1.14, 3.02, 6.52], [1.15, 6.27, 6.87], [3.46, 2.11, 7.01], [1.15, 4.31, 8.49], [3.46, 0.12, 8.56], [3.46, 3.37, 9.08], [1.15, 1.08, 9.1], [3.47, 5.36, 10.69], [1.16, 2.97, 10.78], [1.16, 6.24, 11.07], [3.46, 2.09, 11.6], [1.15, 4.43, 12.89], [3.47, 0.22, 13.25], [3.46, 3.54, 13.58], [1.16, 1.14, 13.93], [3.47, 4.88, 15.65], [1.16, 2.81, 15.78], [1.16, 5.83, 15.3], [3.47, 2.08, 16.19], [3.46, 11.89, 6.52], [1.14, 9.56, 6.52], [1.15, 12.81, 6.87], [3.46, 8.64, 7.01], [1.15, 10.84, 8.49], [3.46, 6.65, 8.56], [3.46, 9.91, 9.08], [1.15, 7.61, 9.1], [3.47, 11.89, 10.69], [1.16, 9.51, 10.78], [1.16, 12.78, 11.07], [3.46, 8.67, 11.56], [1.15, 10.92, 12.85], [3.47, 6.79, 13.11], [3.46, 10.02, 13.67], [1.16, 7.68, 13.77], [3.46, 11.76, 15.37], [1.16, 9.32, 15.63], [1.15, 12.69, 15.75], [3.47, 8.49, 15.9], [3.47, 12.7, 28.1], [1.16, 1.8, 28.53], [1.16, 1.8, 25.17], [3.47, 12.69, 25.01], [3.47, 12.76, 21.74], [1.16, 1.8, 22.03], [1.16, 1.81, 18.91], [3.47, 12.74, 18.44], [3.47, 8.34, 28.1], [1.16, 10.52, 28.53], [1.16, 10.51, 25.17], [3.47, 8.33, 25.01], [3.47, 8.37, 22.0], [1.16, 10.55, 21.86], [1.15, 10.41, 18.51], [3.47, 8.31, 18.96], [3.47, 3.98, 28.1], [1.16, 6.16, 28.53], [1.16, 6.15, 25.17], [3.47, 3.98, 25.01], [3.47, 3.93, 21.87], [1.16, 6.16, 21.84], [1.16, 6.19, 18.39], [3.47, 4.01, 18.73]], "largest_force_eV_per_A": 0.575}, "notes_on_the_results": {"warnings": ["Relaxation hadn't settled in the joined cell (0.57 eV/Å).", "Np relaxed to a volume 7% under that of the measured structure from which it started."]}, "run_times": ["structure search with the learned potential PET-MAD and D3 (64 atoms): 147 s on 16 vCPUs (AMD EPYC).", "r²SCAN+rVV10 relaxation of a slab in our DFT code, 4 runs (40 to 64 atoms): 2,248 to 3,880 s each on 16 vCPUs (Intel Xeon).", "r²SCAN+rVV10 single point of a slab in our DFT code, 2 runs (40 to 64 atoms): 956 to 1,981 s each on 16 vCPUs (Intel Xeon).", "r²SCAN+rVV10 relaxation of a slab in our DFT code (24 atoms): 48 s on 16 vCPUs (Intel Xeon).", "r²SCAN+rVV10 single point of a slab in our DFT code (24 atoms): 51 s on 16 vCPUs (Intel Xeon)."]}